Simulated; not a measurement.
{"formula": "TiMnRuSb", "space_group": "F-43m", "property": "orbital make-up of the electronic states", "method": {"name": "r²SCAN, with Löwdin's projections of the states", "program": "our DFT code", "known_error": "In our tests on 61 crystals, our DFT code and VASP agreed within 0.05 eV on a centre and 1 point on a share nine times in ten, but another choice of orbitals often changes a share by 10 to 60% of itself, and typically moves a centre by 0.1 eV, or by 0.3 for an early metal's d and 0.7 for a metal's p."}, "notes": ["Our DFT code projects the states on free atoms' orbitals, made orthogonal by Löwdin's method, and our own script averages over energy, so counts and shares are approximate.", "A shell's centre is the mean energy of the middle 80% of its filled states, over all its element's atoms, and its marks are the means around their 10% and 90% points. Its count includes its share of the bonds, so a formally empty shell has one too.", "Energies are from the valence-band top, and states are counted down to −12 eV, or −17 for Ti 3d, Sb 5s and Sb 5p. A shell may have gaps between its marks, so its centre is a mean and needn't be a level. Weight in a distant band can pull a mark far out, and the centre too.", "The shares of the highest filled and the lowest empty state are means over any states that are degenerate with them. Those within 0.3 eV can differ, since a flatter band nearby can outweigh that state.", "The rest of the states lies in shells that aren't named, such as most elements' outer s, or in no orbital, as between the atoms. Most metals' empty p shells aren't projected on, so their neighbours' counts and shares take in part of that weight.", "These states are calculated without spin–orbit coupling, which would split Sb 5p."], "caution": "The crystal's structure or ground state is in some doubt; see the notes after the results.", "values": {"filled_shells": {"Ti 3d": {"electrons_per_atom": 2.9, "centre_eV": -2.64, "lower_mark_eV": -5.7, "upper_mark_eV": -1.2}, "Mn 3d": {"electrons_per_atom": 6.2, "centre_eV": -1.53, "lower_mark_eV": -3.9, "upper_mark_eV": -0.7}, "Ru 4d": {"electrons_per_atom": 7.6, "centre_eV": -3.19, "lower_mark_eV": -5.7, "upper_mark_eV": -1.5}, "Sb 5s": {"electrons_per_atom": 1.4, "centre_eV": -11.53, "lower_mark_eV": -12.2, "upper_mark_eV": -8.1}, "Sb 5p": {"electrons_per_atom": 3.4, "centre_eV": -5.34, "lower_mark_eV": -6.9, "upper_mark_eV": -2.5}}, "shares_within_0.3_eV_of_the_valence_band_top_percent": {"Mn 3d": 49, "Ru 4d": 24, "Ti 3d": 16, "Sb 5p": 2, "the rest": 9}, "shares_within_0.3_eV_of_the_conduction_band_bottom_percent": {"Ti 3d": 84, "Ru 4d": 6, "Mn 3d": 6, "Sb 5p": 1, "the rest": 3}, "shares_of_the_highest_filled_state_percent": {"Mn 3d": 40, "Ti 3d": 25, "Ru 4d": 23, "Sb 5p": 1, "the rest": 11}, "shares_of_the_lowest_empty_state_percent": {"Ti 3d": 96, "the rest": 4}}, "structure": {"cell": {"a": 6.143}, "sites": [["Ti", "4a", 0, 0, 0], ["Mn", "4c", 0.25, 0.25, 0.25], ["Ru", "4d", 0.75, 0.75, 0.75], ["Sb", "4b", 0.5, 0.5, 0.5]], "relaxed_in": "r²SCAN", "starting_structure": "a calculated one from the Open Quantum Materials Database"}, "ground_state": {"method": "r²SCAN", "program": "our DFT code", "energy_above_hull_meV_per_atom": 204, "magnetic_order": "none"}, "notes_on_the_results": {"notes": ["The remaining notes are on the crystal's structure and ground state.", "In r²SCAN, a gap as narrow as this crystal's is often half the real one, or less."]}, "run_times": {"this_property": ["Our DFT code, r²SCAN single point with density of states (4 atoms, 8×8×8 k-mesh, 16×16×16 k-mesh for the density of states): 14 s on 4 vCPUs (AMD EPYC)."]}}